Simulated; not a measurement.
{"formula": "RbErS2", "space_group": "R-3m", "property": "electronic permittivity and Born charges", "method": {"name": "HSE06 perturbation theory, with the ions held, on the structure from r²SCAN+rVV10", "program": "our DFT code", "known_error": "In our tests of HSE06 on 19 crystals without moments, the electronic permittivity was typically 2% from the measured one, and at worst 35% too low, but no tested crystal had 4f in the core."}, "notes": ["The indices and the reflectance, at normal incidence, hold well below the gap and above the vibrations, and the polarisability is by Clausius and Mossotti's relation. A single permittivity is a mean over directions, and the single index and the reflectance follow from the mean electronic permittivity. The principal indices are listed lowest first, and the birefringence is their spread.", "Tensors have x along a and y in the plane of a and b, and a Born tensor is that of the atom at its site's listed position, with a row for each direction of the field.", "The structure's stability wasn't tested in HSE06.", "The remaining notes are on the crystal's structure and ground state.", "Er is calculated as trivalent, with its 4f electrons held in the core, so their moment and levels are left out. Its PAW file is pslibrary's, regenerated with an added f projector that was set by agreement with VASP.", "The gap in r²SCAN+rVV10 is usually too narrow, but the 4f levels that are left out, above all Pr's and Tb's, can really lie inside a wide gap, and make the real one narrower still."], "structure": {"cell": {"a": 3.998, "c": 22.811}, "sites": [["Rb", "3a", 0, 0, 0], ["Er", "3b", 0, 0, 0.5], ["S", "6c", 0, 0, 0.2307]], "relaxed_in": "r²SCAN+rVV10", "starting_structure": "a measured one from the Crystallography Open Database"}, "values": {"electronic_permittivity": 4.36, "refractive_index": 2.09, "principal_refractive_indices": [1.965, 2.146, 2.146], "birefringence": 0.182, "reflectance_below_the_gap": 0.124, "electronic_polarisability_Å3_per_formula_unit": 13.3, "electronic_permittivity_tensor": [[4.61, 0, 0], [0, 4.61, 0], [0, 0, 3.86]], "born_charges_e": [{"site": "Rb", "mean": 1.3, "tensor": [[1.03, 0, 0], [0, 1.03, 0], [0, 0, 1.84]]}, {"site": "Er", "mean": 3.41, "tensor": [[4.15, 0, 0], [0, 4.15, 0], [0, 0, 1.94]]}, {"site": "S", "mean": -2.36, "tensor": [[-2.59, 0, 0], [0, -2.59, 0], [0, 0, -1.89]]}]}, "ground_state": {"method": "r²SCAN+rVV10", "program": "our DFT code", "energy_above_hull_meV_per_atom": 0, "magnetic_order_without_4f_moments": "none"}, "run_times": {"this_property": ["Our DFT code, HSE06 single point (4 atoms, 32 k-points): 8 s on 16 vCPUs (Intel Xeon).", "Our DFT code, HSE06 DFPT permittivity and Born charges with their ground state (4 atoms, 32 k-points, 256-point k-mesh for the field's response in a reduced basis, 400-point k-mesh for the sum of the electric susceptibility, 3×3×3 k-mesh for the exact exchange in that response): 2.2 min on 32 vCPUs (AMD EPYC).", "Together these used 71 vCPU-minutes."]}}